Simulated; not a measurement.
{"formula": "Sr2YRuO6", "space_group": "Fm-3m", "property": "effective masses", "method": {"name": "r²SCAN without spin–orbit coupling or phonons, as the bare bands' conductivity masses, averaged over each edge's carriers at 300 K", "program": "The DFT code and BoltzTraP2 26.3.1", "known_error": "We have no test on magnets, whose masses depend strongly on the functional."}, "notes": ["The distance to the next band is the least at one k-point, among the states within 0.1 eV of the edge.", "The masses are averaged over magnetic domains.", "The moments are held in their order, which a real crystal may have lost at 300 K. Another order, even of nearly the same energy, can halve or double a heavy mass.", "The remaining notes are on the crystal's structure and ground state.", "r²SCAN can choose the wrong magnetic order, or give one to a crystal that really has none."], "caution": "Some of these results are doubtful; see the notes after them.", "values": {"electron_mass_mₑ": 0.8, "electron_density_of_states_mass_mₑ": 1.7, "effective_density_of_conduction_states_at_300_K_per_cm3": 5.6e+19, "distance_to_the_next_conduction_band_of_its_spin_eV": 0.59, "hole_mass_mₑ": 2.0, "hole_density_of_states_mass_mₑ": 3.2, "effective_density_of_valence_states_at_300_K_per_cm3": 1.4e+20, "distance_to_the_next_valence_band_of_its_spin_eV": 0.33}, "structure": {"cell": {"a": 8.223}, "sites": [["Sr", "8c", 0.25, 0.25, 0.25], ["Y", "4a", 0, 0, 0], ["Ru", "4b", 0.5, 0.5, 0.5], ["O", "24e", 0.265, 0, 0]], "relaxed_in": "r²SCAN", "starting_structure": "a guess, made by putting other elements into a known structure and scaling its cell"}, "ground_state": {"method": "r²SCAN", "program": "dft", "energy_above_hull_meV_per_atom": 38, "magnetic_order": "antiferromagnetic"}, "notes_on_the_results": {"notes": ["The gap of these bands, 0.84 eV, is well under HSE06's, 2.12, so their edges may be other states than the real ones, or have other shapes.", "The magnetic cell is twice as large as the crystal's primitive cell. That folds the bands, so the next band can be the same one, brought from another wavevector.", "The remaining notes are on the crystal's structure and ground state.", "The crystal lies 38 meV per atom above another structure of this formula, one from the Materials Project in space group P2_1/c.", "Without a U, the gap in r²SCAN of a compound with moments on an open d shell can be several times too narrow.", "The ground state leaves out spin–orbit coupling, which is strong on Ru, and can change or remove the moments, and with them the order and any gap."]}, "run_times": {"this_property": ["r²SCAN single point with band energies, 5 runs (20 atoms, 150 k-points, spin-polarised): from 18 s (bands at 30 k-points) to 39 s (bands at 157 k-points) on 16 vCPUs (AMD EPYC), summing to 2.6 min.", "BoltzTraP2, band interpolation and Boltzmann transport (20 atoms, 8 bands, 340 irreducible k-points): 3 s on 4 vCPUs (AMD EPYC).", "Together these used 42 vCPU-minutes."]}}